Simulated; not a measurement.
{"formula": "Ca3Ni2V3O12", "space_group": "I-42d", "property": "effective masses", "method": {"name": "r²SCAN+U without spin–orbit coupling or phonons, as the bare bands' conductivity masses, averaged over each edge's carriers at 300 K", "program": "The DFT code and BoltzTraP2 26.3.1"}, "notes": ["A carrier's mass is the harmonic mean over directions.", "The distance to the next band is the least at one k-point, among the states within 0.1 eV of the edge.", "A density-of-states mass is that of one band with both spins which would hold as many carriers.", "The moments are held in their order, which a real crystal may have lost at 300 K. Another order, even of nearly the same energy, can halve or double a heavy mass.", "Values are capped at 50 mₑ. A heavier mass is only rough, and the interpolation's noise can make it far too light.", "These masses can depend strongly on the U, and with the same U two codes differed by a quarter in one of our tests. Real carriers in such a crystal may hop as small polarons, which are left out.", "The remaining notes are on the crystal's structure and ground state.", "In our tests on oxides, the gap in r²SCAN with a U missed measured ones by 0.5 eV on average, and was about as often too wide as too narrow.", "r²SCAN+U can choose the wrong magnetic order, or give one to a crystal that really has none.", "With a U, an order of the d orbitals can distort a crystal far more than it really does."], "caution": "Some of these results are doubtful; see the notes after them.", "values": {"electron_mass_mₑ": 14, "electron_masses_by_direction_mₑ": {"in the ab plane": 12, "along c": 21}, "electron_density_of_states_mass_mₑ": 4.7, "effective_density_of_conduction_states_at_300_K_per_cm3": 2.6e+20, "conduction_bottom_at": "Γ", "distance_to_the_next_conduction_band_of_its_spin_eV": 0.0, "distance_to_the_conduction_bottom_of_the_other_spin_eV": 0.11, "hole_mass_mₑ": "over 50", "hole_masses_by_direction_mₑ": {"in the ab plane": "over 50", "along c": "over 50"}, "hole_density_of_states_mass_mₑ": 14, "effective_density_of_valence_states_at_300_K_per_cm3": 1.4e+21, "valence_top_at": "Γ", "distance_to_the_next_valence_band_of_its_spin_eV": 0.0, "distance_to_the_valence_top_of_the_other_spin_eV": 2.04}, "structure": {"cell": {"a": 12.404, "c": 12.338}, "sites": [["Ca", "8c", 0, 0, 0.2481], ["Ca", "8d", 0.1259, 0.25, 0.125], ["Ca", "8d", 0.6267, 0.25, 0.125], ["Ni", "16e", 0.0052, 0.2471, 0.3686], ["V", "4a", 0, 0, 0], ["V", "4b", 0, 0, 0.5], ["V", "8d", 0.3763, 0.25, 0.125], ["V", "8d", 0.8756, 0.25, 0.125], ["O", "16e", 0.0301, 0.6908, 0.0321], ["O", "16e", 0.0368, 0.2017, 0.7225], ["O", "16e", 0.0468, 0.5982, 0.3359], ["O", "16e", 0.0559, 0.0918, 0.4124], ["O", "16e", 0.1519, 0.7092, 0.8277], ["O", "16e", 0.1575, 0.2197, 0.9326]], "relaxed_in": "r²SCAN+U (U = 2.4 eV on Ni and 1 eV on V)", "starting_structure": "a calculated one from the Materials Project"}, "ground_state": {"method": "r²SCAN+U", "program": "dft", "energy_above_hull_meV_per_atom": 0, "magnetic_order": "ferrimagnetic", "kind_of_order_is_decided_in_this_method": false}, "notes_on_the_results": {"notes": ["Holes, whose edge lies at Γ: 79 mₑ in the ab plane and 70 along c, with a harmonic mean of 76. Their density-of-states mass, that of one band with both spins which would hold as many carriers as all their valleys do, is 14.3 mₑ. Two bands of one spin meet at the edge, to within 5 meV. The other spin's edge lies about 2.04 eV lower.", "The gap of these bands, 0.68 eV, is well under HSE06's, 1.99, but HSE06 can overstate the gaps of such compounds, so either may be the nearer.", "The remaining notes are on the crystal's structure and ground state.", "The crystal's relaxation began in space group Ia-3d with 80 atoms in the primitive cell, and didn't keep that symmetry.", "The lowest calculated mixture of competing phases rests on the fitted energy of Ni, with which that metal's compounds are usually off by 0.1 eV for each of its atoms, and seldom by over 0.3. Alloys and other metal-rich compounds of Ni are left out in r²SCAN+U, and one of them might lower the mixture.", "The magnetic order is undecided, since the states that were compared may fill their orbitals differently.", "Against the structure on which the magnetic orders were first compared, the lowest one's relaxation shifts atoms by up to 0.11 Å."], "on_the_method": {"known_error": "We have no test on magnets or on bands as narrow as its electrons' and holes', whose masses depend strongly on the functional and the U, and whose real carriers often hop as small polarons."}}, "run_times": {"this_property": ["r²SCAN+U single point with band energies, 9 runs (80 atoms, 45 k-points, spin-polarised): from 4.4 min (bands at 13 k-points) to 24 min (bands at 104 k-points) on 16 vCPUs (Intel Xeon), summing to 2.0 h.", "BoltzTraP2, band interpolation and Boltzmann transport (80 atoms, 24 bands, 73 irreducible k-points): 5 s on 4 vCPUs (Intel Xeon).", "Together these used 32 vCPU-hours."]}}